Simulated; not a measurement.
{"formula": "Ba3CuFe2O9", "space_group": "C2/m", "property": "electric field gradients and quadrupole couplings", "method": {"name": "r²SCAN+U (U = 3 eV on Cu and 2.5 eV on Fe)", "program": "dft", "known_error": "In our tests on 74 crystals, none a known magnet or with a U, 83 quadrupole couplings lay typically 10% from the measured ones, but small ones can be far off, and in four salts with nearly degenerate d orbitals Fe's Mössbauer splittings were mostly 1.6 to 3 times too large."}, "notes": ["The gradients are for atoms at rest. Vzz is the tensor's principal value of largest size. A coupling is the size of eQVzz/h, for the isotope's tabulated quadrupole moment Q (Stone, IAEA, INDC(NDS)-0833, 2021). A site's number counts its element's sites in the structure's order.", "The gradients are those of the magnetic state, whose order, uneven filling of the orbitals or slight distortion can give a site a gradient or an asymmetry that the structure's symmetry forbids. Where it makes a site's atoms differ, the largest is given. An NQR line leaves out the hyperfine field of that order, which would split it.", "The remaining notes are on the crystal's structure and ground state.", "r²SCAN+U can choose the wrong magnetic order, or give one to a crystal that really has none.", "With a U, an order of the d orbitals can distort a crystal far more than it really does."], "caution": "The crystal's structure or ground state is in some doubt; see the notes after the results.", "structure": {"cell": {"a": 9.941, "b": 5.518, "c": 6.909, "beta": 93.38}, "sites": [["Ba", "2a", 0, 0, 0], ["Ba", "4i", 0.3315, 0, 0.6652], ["Cu", "2c", 0, 0, 0.5], ["Fe", "4i", 0.3373, 0, 0.167], ["O", "2b", 0, 0.5, 0], ["O", "4e", 0.25, 0.25, 0], ["O", "4i", 0.1929, 0, 0.3111], ["O", "8j", 0.0773, 0.2484, 0.6701]], "relaxed_in": "r²SCAN+U (U = 3 eV on Cu and 2.5 eV on Fe)", "starting_structure": "a calculated one from the Alexandria database"}, "values": {"sites": {"Ba1": {"Vzz_1e21_V_per_m2": 2.59, "asymmetry": 0.09, "isotope": "137Ba", "quadrupole_coupling_size_MHz": 14.8, "highest_NQR_line_MHz": 7.39}, "Ba2": {"Vzz_1e21_V_per_m2": 1.27, "asymmetry": 0.66, "isotope": "137Ba", "quadrupole_coupling_size_MHz": 7.27, "highest_NQR_line_MHz": 3.89}, "Cu": {"Vzz_1e21_V_per_m2": -16.8, "asymmetry": 0.0, "Vzz_axis": "at 89° to its shortest bond (to O)", "isotope": "63Cu", "quadrupole_coupling_size_MHz": 89.5, "highest_NQR_line_MHz": 44.7}, "Fe": {"Vzz_1e21_V_per_m2": -1.69, "asymmetry": 0.03}, "O1": {"Vzz_1e21_V_per_m2": 11.4, "asymmetry": 0.02, "isotope": "17O", "quadrupole_coupling_size_MHz": 7.03, "highest_NQR_line_MHz": 2.11}, "O2": {"Vzz_1e21_V_per_m2": 14.6, "asymmetry": 0.19, "isotope": "17O", "quadrupole_coupling_size_MHz": 9.01, "highest_NQR_line_MHz": 2.68}, "O3": {"Vzz_1e21_V_per_m2": 14.8, "asymmetry": 0.0, "isotope": "17O", "quadrupole_coupling_size_MHz": 9.19, "highest_NQR_line_MHz": 2.76}, "O4": {"Vzz_1e21_V_per_m2": 14.6, "asymmetry": 0.15, "isotope": "17O", "quadrupole_coupling_size_MHz": 9.05, "highest_NQR_line_MHz": 2.7}}}, "ground_state": {"method": "r²SCAN+U", "program": "dft", "energy_above_hull_meV_per_atom": 99, "magnetic_order": "ferromagnetic"}, "notes_on_the_results": {"notes": ["By Löwdin's projections, Cu's d orbitals hold 9.21 electrons, and dxy + dx²−y² − (dxz + dyz)/2 − dz² is −0.62, with z along the axis of Vzz. These counts move charge from anions to cations, so they compare only between sites with like neighbours, and to about 0.03 electron. A positive imbalance makes Vzz more positive, but uneven p orbitals, which aren't counted, often outweigh it.", "At Ba1, Ba2, Fe, O1, O2, O3 and O4, a coarser mesh of k-points may change the gradient by up to a quarter, or by 0.04 × 10²¹ V/m² where it is small.", "The remaining notes are on the crystal's structure and ground state.", "The crystal's relaxation began in space group P-3m1 with 15 atoms in the primitive cell, and didn't keep that symmetry.", "The electrons with a U may settle in several states, and this is the lowest that a search found in this cell.", "The crystal comes out as a metal with its U, which suits insulators: a U favours moments, and an order of charges or orbitals that would open a gap can be missed."]}, "run_times": {"this_property": ["r²SCAN+U single point with electric field gradients, 2 runs (15 atoms, spin-polarised): 51 s (486 k-points) and 75 s (1,080 k-points) on 16 vCPUs (AMD EPYC).", "r²SCAN+U single point (15 atoms, 480 k-points, spin-polarised): 70 s on 16 vCPUs (AMD EPYC).", "Together these used 52 vCPU-minutes."]}}